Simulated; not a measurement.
{"fragment": "Si3H8", "formula": "Si3H8", "covered_by": "CH3CH(CH3)O*, 6 in the cell, or 4.4 a nm²", "face": "C54-TiSi₂(111)", "about": "Part of a network of reactions for the thermal atomic layer deposition of TiSi2 on itself. The slab was cut from the crystal at rev-vdW-DF2's lattice (a = 4.805, b = 8.267, c = 8.541 Å), and is 6.9 Å thick, with its lowest 42% of atoms held and Si outermost. In rev-vdW-DF2 it had the lowest surface energy of 26 endings of 9 low-index faces that aren't polar, each in its smallest cell, at chemical potentials midway between those of the film's equilibria with its two neighbouring solids. In rev-vdW-DF2's tests of this slab with Cl, CO and an adatom, a finer k-mesh than the energies' moved an energy of adsorption by up to 0.01 eV (1.1%), a wider cell (where the site was the same) by 0.006 eV (0.5%), and more held layers by 0.04 eV (3.5%), where the percentages are of those energies' mean size. The film is taken to be this form of the crystal, though it may grow in another, or be amorphous.", "method": "Plane-wave PAW DFT in our DFT code. rev-vdW-DF2 made the structures and vibrations, from starts that learned potentials proposed, and r²SCAN+rVV10, optB88-vdW and RPBE are single points on those structures. optB88-vdW is close kin to rev-vdW-DF2, so their agreement shows little. RPBE has no dispersion, so it binds large fragments too weakly, to the slab and to each other. A star marks what is adsorbed. Energies are electronic, with no zero-point energy unless they say so. PET-MAD ran with D3 dispersion. The slab is Ti24Si48, with its lowest 30 atoms held, in a cell of 1.36 nm² by 27.5 Å, with a dipole correction. Its k-mesh is 2×2 shifted for structures and 3×3 for energies, which are extrapolated from a Gaussian smearing of 0.2 eV. Each energy had a search for lower electronic states. rev-vdW-DF2's also tested for a magnet, and the other methods have spin only where it found one. In a bond or a structure the slab's atoms are marked (s) and the layer's (l), and z is from the slab's highest atom under the layer alone. Atoms count as bonded within 1.22 times the sum of their covalent radii plus 0.1 Å, and hollows of different stacking aren't told apart. Wavenumbers are with the slab held still, so by the reduced mass the stretch of a bond to one of its atoms is too low, by up to about half where that atom is much the lighter. The layer is held still too, so the stretch of a heavy atom's bond to one of its light atoms can be several times too low. The layer's copies are spectators, and whatever the equation names is added to them. Every structure has that same count, which stay whole on the slab but are arranged anew, and its energy is taken against the layer alone, as its own search arranged it, which needn't be the lowest way. What is added can squeeze the spectators into the rest of a small cell, which can cost more than on a wide face at this coverage. Only a metal atom that is added, bare or in a complex, may bond to spectators, and not if one of its ligands is their like. Any other bond to one counts as another species, and so as another step. Whether such a layer would form, or last at a process's temperature, isn't tested here.", "the_layer_alone_in_rev-vdW-DF2": {"copies_by_their_bonds": {"O to 1 Si": 3, "O to 1 Si and 1 Ti": 3}, "it_rebuilds_the_face": "It moves atoms of the slab by up to about 1.1 Å."}, "known_errors": ["Against 9 binding energies of H, O and small molecules on Ru, Rh and Ir, derived from measurements, the mean absolute error was 0.33 eV (29% of the mean size) in rev-vdW-DF2, 0.49 (43%) in r²SCAN+rVV10, 0.33 (29%) in optB88-vdW and 0.29 (25%) in RPBE. In rev-vdW-DF2, all of them were too strong. RPBE's error is mostly that of NH₃ and two alkanes, which it binds too weakly or not at all. In rev-vdW-DF2, 7 differences between them of over 0.2 eV (0.61 on average) were 25% off, and 100% had the right sign. So rev-vdW-DF2 missed our pass mark (0.2 eV and 25%, with differences under 50% off and 85% right in sign). Trends between faces are barely tested. No measured case had a halogen, a precursor or a large ligand, or was on Mo or a compound.", "That check is of clean faces. Among spectators only two values were checked, water's binding among O on Ru and CO's barrier to burning among O on Rh (with 0.44 of a layer, against the measured 0.5), and the mean absolute error was 0.18 eV (20% of the mean size) in rev-vdW-DF2, 0.33 (37%) in r²SCAN+rVV10, 0.18 (21%) in optB88-vdW and 0.27 (30%) in RPBE. These are too few for a pass.", "A lower arrangement may exist. A fragment that is no step's reactant has seldom had such a start.", "Of 161 random states and tops on covered faces, a search twice as long from another seed found one lower by over 0.1 eV for 29 (18%), by 1.12 eV at most, and only a higher one for 25. It found one for 1 of the 2 that had none.", "In 14 random cases with no spin in the narrower cells, VASP's r²SCAN+rVV10 gave the saddles' heights over their two ends within 0.008 eV of this program's on average (1.0% of their mean size), and 0.04 eV at worst."], "search": "The learned potential PET-MAD relaxed 112 starts, and then 64 changes to the lowest. The starts brought the free molecule down onto the layer or into a hole in it, or took its poses from the clean face, so a lower form may lie behind a barrier. Some were set aside, as one of the slab's atoms left its site (16 starts); it broke up (14 starts); two spectators came within bonding distance (3 starts); a spectator rose out of contact with the slab (3 starts); it bonded to a spectator (2 starts). Another learned potential relaxed the lowest again. DFT relaxed 6 of the proposed structures.", "reaction": "Si3H8(g) → Si3H8*", "its_energy_eV": {"covered": {"rev-vdW-DF2": -0.34, "r²SCAN+rVV10": -0.32, "optB88-vdW": -0.49, "RPBE": 0.19, "range": "0.68 eV, 203% of their mean size (0.17 eV without RPBE)", "signs": "differ, but only by RPBE's"}, "clean": {"rev-vdW-DF2": -0.8, "r²SCAN+rVV10": -0.82, "optB88-vdW": -0.7, "RPBE": 0.42}}, "rise_from_the_clean_face_eV": {"rev-vdW-DF2": 0.47, "r²SCAN+rVV10": 0.51, "optB88-vdW": 0.21, "RPBE": -0.24, "range": "0.75 eV, 210% of their mean size (0.30 eV without RPBE)", "signs": "differ, but only by RPBE's"}, "in_rev-vdW-DF2": {"bonded": "it lies clear of the slab", "bonded_on_the_clean_face": "Si to 1 Si and 1 Ti; H to 1 Si and 1 Ti; H to 1 Ti", "bonds_to_the_slab_Å": "none, and the nearest contact is 5.22 Å", "own_bonds_Å": {"Si1–H2": 1.49, "Si1–H3": 1.49, "Si1–H4": 1.49, "Si1–Si5": 2.35, "Si5–H6": 1.5, "Si5–H7": 1.5, "Si5–Si8": 2.35, "Si8–H9": 1.49, "Si8–H10": 1.5, "Si8–H11": 1.49}, "bader_charge_e": 0.01, "bader_charges_e": {"Si1": 1.95, "Si5": 1.27, "Si8": 1.93}, "work_function_eV": {"the_layer_alone": 3.12, "with_it": 3.14}, "wavenumbers_cm-1": "29 31 34 48 51 63 102 115 130 306 376 404 423 448 549 573 680 686 842 856 896 913 915 919 922 2130 2141 2145 2150 2154 2157 2159 2165", "to_the_nearest_spectators_Å": ["H6–H(l) 2.36", "H6–H(l) 2.53", "Si5–H(l) 3.33"], "structure_Å": "Si1 0.00 0.00 6.15; H2 1.03 -0.40 5.15; H3 -1.25 -0.79 5.90; H4 0.51 -0.33 7.51; Si5 -0.40 2.31 6.00; H6 -1.16 2.61 4.74; H7 -1.25 2.75 7.16; Si8 1.62 3.48 5.99; H9 2.51 2.94 4.92; H10 1.42 4.94 5.74; H11 2.32 3.32 7.30; H(l) -1.97 3.15 2.60; H(l) -2.47 1.04 3.24; H(l) 0.88 1.79 2.97"}, "notes": ["Si3H8* is bound differently on the clean face (Si to 1 Si and 1 Ti; H to 1 Si and 1 Ti; H to 1 Ti), so the two faces' values are of unlike states."], "doubts": ["Some of these results are doubtful; see the notes after them."], "notes_on_the_results": {"doubts": ["Si3H8*, with the layer, moves an atom of the slab by about 1.12 Å, so it doesn't simply lie on the face as that was cut.", "In rev-vdW-DF2 1 of 6 starts of Si3H8* didn't stay as they were. The lowest of those became SiH3SiHSiH3* + H*, 2.01 eV above the given state, which may be short-lived.", "On PET-MAD 29 of 112 starts of Si3H8* broke up, so it may split where it reaches the slab, as most of those starts put it in a ready hole in the layer. Its state is only the lowest that stayed whole.", "In rev-vdW-DF2 2 of 5 starts of Si3H8* on the clean face didn't stay as they were. The lowest of those became SiH3SiHSiH3* + H*, 0.03 eV above the given state, which may be short-lived.", "On PET-MAD 20 of 112 starts of Si3H8* on the clean face broke up, so it may split as it lands. Its state is only the lowest that stayed whole."]}, "run_times": ["a search for a fragment's layers with the learned potential PET-MAD (204 atoms): 7,792 s on 16 vCPUs (AMD EPYC).", "anneals by molecular dynamics, and relaxations with a learned potential, and not DFT (138 atoms): 134 s on one shared H100.", "relaxations with a learned potential, and not DFT, 2 runs (138 to 149 atoms): 2 to 3 s each on one shared H100.", "rev-vdW-DF2 relaxation of a slab in our DFT code, 11 runs (138 to 149 atoms): 102 to 457 s each on 16 vCPUs (AMD EPYC, Intel Xeon).", "rev-vdW-DF2 single point on a slab in our DFT code, with a search for lower electronic states, 7 runs (138 to 149 atoms): 30 to 733 s each on 16 vCPUs (AMD EPYC, Intel Xeon).", "a search for a fragment's poses with the learned potential PET-MAD (83 atoms): 1,193 s on 16 vCPUs (AMD EPYC).", "a search for a fragment's poses among spectators with the learned potential PET-MAD (149 atoms): 3,131 s on 16 vCPUs (Intel Xeon).", "r²SCAN+rVV10 single point on a slab in our DFT code, with a search for lower electronic states, 4 runs (138 to 149 atoms): 178 to 241 s each on 16 vCPUs (AMD EPYC, Intel Xeon).", "optB88-vdW single point on a slab in our DFT code, with a search for lower electronic states, 4 runs (138 to 149 atoms): 50 to 116 s each on 16 vCPUs (AMD EPYC, Intel Xeon).", "RPBE single point on a slab in our DFT code, with a search for lower electronic states, 4 runs (138 to 149 atoms): 60 to 72 s each on 16 vCPUs (AMD EPYC, Intel Xeon).", "rev-vdW-DF2 force constants of an adsorbate by finite differences in our DFT code, 2 runs (149 atoms): 399 to 645 s each on 16 vCPUs (AMD EPYC).", "rev-vdW-DF2 relaxation with a molecule's height held in our DFT code, with the learned potential PET-MAD choosing the steps (149 atoms): 177 s on 16 vCPUs (Intel Xeon)."]}